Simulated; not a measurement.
{"series": "dissociative adsorption, as the site changes (reaction: BH₃(g) → BH₂* + H*; crystal: Si; face: (001)-2×1; cover of the other sites: none; site's atoms: Si and Ge)", "what_changes": "the site", "about": "These values are gathered from the members' own records, and the series may have further members that aren't given here. A pair of members is compared in the methods that have both. The methods disagree on it if two put it in opposite orders, each by more than any stated margin, and it's otherwise too close to tell if one is within that margin. Signs are counted likewise. A percentage is null where the mean size is within the margin. Agreement between methods doesn't show that they're right.", "quantities": [{"quantity": "the adsorption energy, in eV", "methods_and_checks": ["Plane-wave PAW DFT on slabs in the DFT code, with no zero-point terms. A learned potential proposed the structures, r²SCAN+rVV10 converged them, and any other method is a single point on those. This sort of step missed our check against measurements. Against 3 measured activation energies of hydrides' and HCl's sticking on Si(001) and Ge(001), with zero-point terms added and the lowest of our mechanisms for each, r²SCAN+rVV10 was off by 0.33 eV on average (98% of their mean size), and too low in each. On the same structures the error was 0.26 eV (77%) in HSE06-D3(BJ), 0.21 eV (62%) in rev-vdW-DF2, 0.19 eV (57%) in RPBE. An apparent activation energy of sticking is only a rough measure of the saddle's energy from the gas. RPBE has no dispersion term, so can put a state that dispersion binds, as it does a large adsorbed molecule, far too high. The methods' agreement is therefore also counted without it."], "members": [{"member": "at neighbouring atoms of two dimers in one row (bare Si and bare Ge)", "note": "Its own record lists a doubt. Its path starts with one bond already parted, for which no saddle was located. In its lowest product a fragment is also bonded to a further atom of the surface, and other members may have missed such a form. Its reaction energy is for the product in which BH₂ goes to the Si atom and H to the Ge atom, and its other values are for a path on which BH₂ goes to the Ge atom and H to the Si atom.", "r²SCAN+rVV10": -2.18, "HSE06-D3(BJ)": -2.13, "rev-vdW-DF2": -1.95, "RPBE": -1.63}, {"member": "at the two atoms of one dimer (bare Si and bare Ge)", "note": "Its own record lists a doubt. In its lowest product a fragment is also bonded to a further atom of the surface, and other members may have missed such a form.", "r²SCAN+rVV10": -1.85, "HSE06-D3(BJ)": -1.8, "rev-vdW-DF2": -1.58, "RPBE": -1.26}], "agreement": {"margin": 0.03, "all methods but RPBE": {"on_each_member's_sign": {"agree": 2, "disagree": 0}, "on_each_pair's_order": {"agree": 1, "disagree": 0}}, "all methods": {"on_each_member's_sign": {"agree": 2, "disagree": 0}, "on_each_pair's_order": {"agree": 1, "disagree": 0}}, "HSE06-D3(BJ) against r²SCAN+rVV10": {"on_each_member's_sign": {"agree": 2, "disagree": 0}, "on_each_pair's_order": {"agree": 1, "disagree": 0}, "mean_difference": 0.05, "mean_absolute_difference_as_percent_of_the_mean_size": 2.5, "mean_absolute_difference_in_changes_between_members_as_percent_of_their_mean_size": 0.0}, "rev-vdW-DF2 against r²SCAN+rVV10": {"on_each_member's_sign": {"agree": 2, "disagree": 0}, "on_each_pair's_order": {"agree": 1, "disagree": 0}, "mean_difference": 0.25, "mean_absolute_difference_as_percent_of_the_mean_size": 12.4, "mean_absolute_difference_in_changes_between_members_as_percent_of_their_mean_size": 12.1}, "RPBE against r²SCAN+rVV10": {"on_each_member's_sign": {"agree": 2, "disagree": 0}, "on_each_pair's_order": {"agree": 1, "disagree": 0}, "mean_difference": 0.57, "mean_absolute_difference_as_percent_of_the_mean_size": 28.3, "mean_absolute_difference_in_changes_between_members_as_percent_of_their_mean_size": 12.1}}}, {"quantity": "the reaction energy, in eV", "methods_and_checks": ["Plane-wave PAW DFT on slabs in the DFT code, with no zero-point terms. A learned potential proposed the structures, r²SCAN+rVV10 converged them, and any other method is a single point on those. This sort of step missed our check against measurements. Against 3 measured activation energies of hydrides' and HCl's sticking on Si(001) and Ge(001), with zero-point terms added and the lowest of our mechanisms for each, r²SCAN+rVV10 was off by 0.33 eV on average (98% of their mean size), and too low in each. On the same structures the error was 0.26 eV (77%) in HSE06-D3(BJ), 0.21 eV (62%) in rev-vdW-DF2, 0.19 eV (57%) in RPBE. An apparent activation energy of sticking is only a rough measure of the saddle's energy from the gas. RPBE has no dispersion term, so can put a state that dispersion binds, as it does a large adsorbed molecule, far too high. The methods' agreement is therefore also counted without it."], "members": [{"member": "at neighbouring atoms of two dimers in one row (bare Si and bare Ge)", "note": "Its own record lists a doubt. In its lowest product a fragment is also bonded to a further atom of the surface, and other members may have missed such a form. Its reaction energy is for the product in which BH₂ goes to the Si atom and H to the Ge atom, and its other values are for a path on which BH₂ goes to the Ge atom and H to the Si atom.", "r²SCAN+rVV10": -2.2, "HSE06-D3(BJ)": -2.0, "rev-vdW-DF2": -1.76, "RPBE": -1.4}, {"member": "at the two atoms of one dimer (bare Si and bare Ge)", "note": "Its own record lists a doubt. In its lowest product a fragment is also bonded to a further atom of the surface, and other members may have missed such a form.", "r²SCAN+rVV10": -2.19, "HSE06-D3(BJ)": -2.1, "rev-vdW-DF2": -1.93, "RPBE": -1.52}], "agreement": {"margin": 0.03, "all methods but RPBE": {"on_each_member's_sign": {"agree": 2, "disagree": 0}, "on_each_pair's_order": {"agree": 0, "disagree": 0, "too_close_to_tell": 1}}, "all methods": {"on_each_member's_sign": {"agree": 2, "disagree": 0}, "on_each_pair's_order": {"agree": 0, "disagree": 0, "too_close_to_tell": 1}}, "HSE06-D3(BJ) against r²SCAN+rVV10": {"on_each_member's_sign": {"agree": 2, "disagree": 0}, "on_each_pair's_order": {"agree": 0, "disagree": 0, "too_close_to_tell": 1}, "mean_difference": 0.145, "mean_absolute_difference_as_percent_of_the_mean_size": 6.6, "mean_absolute_difference_in_changes_between_members_as_percent_of_their_mean_size": null}, "rev-vdW-DF2 against r²SCAN+rVV10": {"on_each_member's_sign": {"agree": 2, "disagree": 0}, "on_each_pair's_order": {"agree": 0, "disagree": 0, "too_close_to_tell": 1}, "mean_difference": 0.35, "mean_absolute_difference_as_percent_of_the_mean_size": 15.9, "mean_absolute_difference_in_changes_between_members_as_percent_of_their_mean_size": null}, "RPBE against r²SCAN+rVV10": {"on_each_member's_sign": {"agree": 2, "disagree": 0}, "on_each_pair's_order": {"agree": 0, "disagree": 0, "too_close_to_tell": 1}, "mean_difference": 0.735, "mean_absolute_difference_as_percent_of_the_mean_size": 33.5, "mean_absolute_difference_in_changes_between_members_as_percent_of_their_mean_size": null}}}]}